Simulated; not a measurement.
{"formula": "ScInTe3", "space_group": "Cmc2_1", "property": "electronic permittivity and Born charges", "method": {"name": "HSE06 perturbation theory, with the ions held, on the structure from r²SCAN+rVV10", "program": "dft", "known_error": "In our tests of HSE06 on 19 crystals without moments, the electronic permittivity was typically 2% from the measured one, and at worst 35% too low."}, "notes": ["Those differ slightly, which adds to the error of any difference between the runs, and can by itself fail a check.", "The structure's stability wasn't tested in HSE06.", "The values leave out spin–orbit coupling.", "The remaining notes are on the crystal's structure and ground state.", "Without spin–orbit coupling, a narrow gap in r²SCAN+rVV10 of a compound of Sb, Te, Hg or Tl can be too wide as well as too narrow.", "With spin–orbit coupling a gap in r²SCAN+rVV10 is usually too narrow, so it needn't be nearer the real one than the gap without."], "caution": "Some of these results are doubtful; see the notes after them.", "structure": {"cell": {"a": 4.281, "b": 21.829, "c": 7.065}, "sites": [["Sc", "4a", 0, 0.1675, 0], ["In", "4a", 0, 0.3809, 0.0804], ["Te", "4a", 0, 0.0582, 0.7542], ["Te", "4a", 0, 0.2683, 0.2816], ["Te", "4a", 0, 0.3964, 0.695]], "relaxed_in": "r²SCAN+rVV10", "starting_structure": "a calculated one from the Alexandria database"}, "values": {"electronic_permittivity": null, "refractive_index": null, "principal_refractive_indices": null, "birefringence": null, "reflectance_below_the_gap": null, "electronic_polarisability_Å3_per_formula_unit": null, "electronic_permittivity_tensor": null, "born_charges_e": null}, "ground_state": {"method": "r²SCAN+rVV10", "program": "dft", "energy_above_hull_meV_per_atom": 18, "magnetic_order": "none"}, "notes_on_the_results": {"notes": ["The numbers that follow are only as calculated, and are too unsure to count as results. The response to a field didn't converge with the k-points of our usual mesh, and no finer one was run.", "Electronic permittivity ε∞, with the ions held: 8.90 along a, 6.86 along b and 9.76 along c, with a mean of 8.51. Well below the gap and above the vibrations, the mean gives a refractive index of 2.917, and the birefringence is 0.505. Light that passes straight through the layers has indices of 2.984 and 3.124, which differ by 0.140.", "Born charges in e, as means over directions: Sc +3.58 (principal values +2.40, +4.02 and +4.30), In +2.56 (principal values +1.65, +2.76 and +3.28), Te1 −1.80 (principal values −2.49, −2.06 and −0.85), Te2 −2.23 (principal values −2.89, −2.08 and −1.72), Te3 −2.10 (principal values −3.00, −2.49 and −0.83).", "Where the gap without exact exchange is narrow or closed, as it is here, HSE06's electronic permittivity can be far off."]}, "run_times": {"this_property": ["HSE06 single point (10 atoms, 36 k-points): 30 s on 16 vCPUs (AMD EPYC).", "HSE06 DFPT permittivity and Born charges with their ground state (10 atoms, 36 k-points): 15 min on 32 vCPUs (AMD EPYC).", "r²SCAN DFPT permittivity and Born charges with their ground state (10 atoms, 36 k-points): 1.7 min on 16 vCPUs (AMD EPYC).", "r²SCAN DFPT permittivity and Born charges with their ground state (10 atoms, 60 k-points, 630-point k-mesh for the density and further k-points of its own for the field's response): 88 s on 16 vCPUs (AMD EPYC).", "Together these used 8.9 vCPU-hours."]}}